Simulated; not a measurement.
{"formula": "KCuPuTeS2", "space_group": "P2_1/m", "property": "magnetic ground state among collinear orders", "method": {"name": "r²SCAN+rVV10", "program": "dft", "known_error": "On compounds of Ce, Yb and the actinides in our tests, it told rightly whether a magnet has a net moment or is an antiferromagnet in 29 of 41, and gave moments to 30 of 43 that have no magnetic order."}, "notes": ["The moments are spins alone, and a site's is that within a sphere whose radius is about 0.4 of its atom's shortest bond.", "A label such as S1 counts that element's sites, in the structure's order.", "The values with spin–orbit coupling rest on a further run, with no atom moved and the spins started along c. All the others leave it out. A small change in an actinide's spin doesn't show that the coupling matters little.", "A partly filled 5f shell has several states in r²SCAN, and a calculation can end in one that is up to 0.1 eV per atom above the lowest, with another gap and another ranking of the magnetic orders. In our tests, r²SCAN's volumes for metals with moments on plutonium ran from 6% too small to 10% too large.", "The moments on plutonium are the spins alone, without the orbital moment, which opposes the spin and is usually as large or larger. The real moments on plutonium, and their order, may be quite different, and in many such metals they vanish. With five 5f electrons plutonium's real moment is about 1 μB at most, and with six it is zero, so a larger spin here doesn't mean a larger real moment.", "DFT can miss strong correlation in the 5f bands of plutonium, so the real states at the Fermi level may be quite different.", "r²SCAN+rVV10 can give a metal moments that are too large, or that the real one lacks, and can choose the wrong order."], "caution": "Some of these results are doubtful; see the notes after them.", "values": {"magnetic_order": "antiferromagnetic", "kind_of_order_is_decided_in_this_method": true, "net_moment_μB_per_formula_unit": 0.0, "site_moments_μB": {"Cu": [0.05, -0.05], "Pu": [4.31, -4.31], "Te": [0.05, -0.05], "S1": [0.08, -0.08], "S2": [0.1, -0.1]}, "with_spin_orbit": {"sizes_of_spin_moments_μB": {"Pu": 4.1}}, "without_it_on_the_same_k_points": {"sizes_of_spin_moments_μB": {"Pu": 4.31}}, "list_of_orders": [{"order": "the ground state's order (spins opposed in none of the Pu–Pu pairs at 4.03 Å, none at 4.05 Å, half at 7.32 Å and none at 7.69 Å)", "energy_meV_per_magnetic_atom": -3.1}, {"order": "parallel spins", "energy_meV_per_magnetic_atom": 0}, {"order": "spins opposed in none of the Pu–Pu pairs at 4.03 Å, none at 4.05 Å, all at 7.32 Å and none at 7.69 Å", "energy_meV_per_magnetic_atom": 0.1}, {"order": "spins opposed in none of the Pu–Pu pairs at 4.03 Å, none at 4.05 Å, all at 7.32 Å and all at 7.69 Å", "energy_meV_per_magnetic_atom": 1.3}, {"order": "spins opposed in all of the Pu–Pu pairs at 4.03 Å, half at 4.05 Å, half at 7.32 Å and half at 7.69 Å", "energy_meV_per_magnetic_atom": 13.0}]}, "structure": {"cell": {"a": 8.503, "b": 4.027, "c": 9.612, "beta": 106.08}, "sites": [["K", "2e", 0.1841, 0.25, 0.2048], ["Cu", "2e", 0.0782, 0.25, 0.5889], ["Pu", "2e", 0.6696, 0.25, 0.154], ["Te", "2e", 0.7597, 0.25, 0.4827], ["S", "2e", 0.1181, 0.25, 0.8411], ["S", "2e", 0.5532, 0.25, 0.8596]], "relaxed_in": "r²SCAN+rVV10", "starting_structure": "a calculated one from the Open Quantum Materials Database"}, "ground_state": {"method": "r²SCAN+rVV10", "program": "dft", "energy_above_hull_meV_per_atom": 23}, "notes_on_the_results": {"notes": ["By their coarse meshes of k-points, the list's energies can be several meV off.", "Spins are parallel out to 6.99 Å, and opposed in half of the Pu–Pu pairs at 7.32 Å and in none at 7.69 Å. The spins form (1 0 −1) layers 7.2 Å apart, two up and two down.", "This is the lowest state found from ten collinear starts. The list's distances and energies, per Pu, are from rougher runs with fewer k-points, on the structure relaxed from parallel spins. With the full k-points, and relaxed only where that promised a gain, this state lies 4.2 meV per Pu below parallel spins. Relaxing this order promised next to no gain, so its structure is the one to which the parallel start relaxed. The list leaves out further states, from +2.3 up."]}}